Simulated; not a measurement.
{"formula": "CrCoRuAl", "space_group": "F-43m", "property": "effective masses", "method": {"name": "r²SCAN without spin–orbit coupling or phonons, as the bare bands' conductivity masses, averaged over each edge's carriers at 300 K", "program": "The DFT code and BoltzTraP2 26.3.1", "known_error": "We have no test on magnets, whose masses depend strongly on the functional."}, "notes": ["The distance to the next band is the least at one k-point, among the states within 0.1 eV of the edge.", "The masses are averaged over magnetic domains.", "The moments are held in their order, which a real crystal may have lost at 300 K. Another order, even of nearly the same energy, can halve or double a heavy mass.", "The remaining notes are on the crystal's structure and ground state.", "r²SCAN puts the magnetic metals Cr, Fe and Co too low in energy beside many of their compounds, so one that has been made can seem unstable, most of all where that element is among its competing phases.", "r²SCAN can choose the wrong magnetic order, or give one to a crystal that really has none."], "caution": "Some of these results are doubtful; see the notes after them.", "values": {"electron_mass_mₑ": 2.2, "electron_density_of_states_mass_mₑ": 5.6, "effective_density_of_conduction_states_at_300_K_per_cm3": 3.4e+20, "distance_to_the_next_conduction_band_of_its_spin_eV": 0.16, "hole_mass_mₑ": 1.2, "hole_density_of_states_mass_mₑ": 2.5, "effective_density_of_valence_states_at_300_K_per_cm3": 9.9e+19, "distance_to_the_next_valence_band_of_its_spin_eV": 0.06}, "structure": {"cell": {"a": 5.839}, "sites": [["Cr", "4a", 0, 0, 0], ["Co", "4c", 0.25, 0.25, 0.25], ["Ru", "4d", 0.75, 0.75, 0.75], ["Al", "4b", 0.5, 0.5, 0.5]], "relaxed_in": "r²SCAN", "starting_structure": "a calculated one from the Open Quantum Materials Database"}, "ground_state": {"method": "r²SCAN", "program": "dft", "energy_above_hull_meV_per_atom": 63, "magnetic_order": "antiferromagnetic"}, "notes_on_the_results": {"notes": ["HSE06 puts a band edge in another valley, so the masses may differ from these.", "The gap of these bands, 0.17 eV, is well under HSE06's, 0.46, but HSE06 can overstate the gaps of such compounds, so either may be the nearer.", "The real crystal may be a metal, without these band edges.", "The magnetic cell is twice as large as the crystal's primitive cell. That folds the bands, so the next band can be the same one, brought from another wavevector.", "The remaining notes are on the crystal's structure and ground state.", "In its magnetic order, a distortion shifts atoms by up to 0.02 Å, which is averaged out in the structure that is given.", "Calculated moments can open a gap as narrow as this crystal's in one that is really a metal, as r²SCAN's do in TaSe₂, though a real gap may also be wider."]}, "run_times": {"this_property": ["r²SCAN single point with band energies, 3 runs (8 atoms, 392 k-points, spin-polarised): from 11 s (bands at 10 k-points) to 23 s (bands at 58 k-points) on 4 vCPUs (AMD EPYC), summing to 50 s.", "r²SCAN single point with band energies, 4 runs (8 atoms, 392 k-points, spin-polarised): from 19 s (bands at 268 k-points) to 23 s (bands at 320 k-points) on 16 vCPUs (AMD EPYC), summing to 83 s.", "BoltzTraP2, band interpolation and Boltzmann transport (8 atoms, 14 bands, 573 irreducible k-points): 54 s on 4 vCPUs (AMD EPYC).", "Together these used 29 vCPU-minutes."]}}